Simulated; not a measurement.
{"formula": "Sc3SnN", "space_group": "Cmmm", "property": "plasma frequency and Fermi velocity", "method": {"name": "r²SCAN", "program": "The DFT code and BoltzTraP2 26.3.1", "known_error": "In our tests on 28 metals, its plasma frequencies missed the measured ones by 13% in the median and were mostly too high, most of all in the magnets Fe and FeSn, at 1.7 and 2.6 times the measured."}, "notes": ["BoltzTraP2 interpolated the bands from 464 irreducible k-points. The sums over the Fermi surface are at 300 K, without spin–orbit coupling. The plasma frequency is Drude's, unscreened. All electrons are taken to have one mean free path λ, which isn't calculated. Correlations that make electrons heavier are left out."], "structure": {"cell": {"a": 6.253, "b": 13.197, "c": 4.356}, "sites": [["Sc", "4e", 0.25, 0.25, 0], ["Sc", "4g", 0.2373, 0, 0], ["Sc", "4j", 0, 0.1289, 0.5], ["Sn", "4j", 0, 0.3679, 0.5], ["N", "4i", 0, 0.128, 0]], "relaxed_in": "r²SCAN", "starting_structure": "a calculated one from the Alexandria database"}, "values": {"plasma_frequency_eV": 2.65, "rms_fermi_velocity_1e5_m_per_s": 3.14, "resistivity_times_mean_free_path_1e-16_ohm_m2": 23.0, "lowest_plasma_frequency_eV": 2.25, "highest_plasma_frequency_eV": 2.92, "resistivity_times_mean_free_path_along_best_axis_1e-16_ohm_m2": 19.1, "resistivity_times_mean_free_path_along_worst_axis_1e-16_ohm_m2": 31.9}, "ground_state": {"method": "r²SCAN", "program": "dft", "energy_above_hull_meV_per_atom": 35, "magnetic_order": "none"}, "notes_on_the_results": {"notes": ["The plasma frequency is 2.92 eV along c, 2.72 along a and 2.25 along b, with a root mean square of 2.65. On their own k-mesh, these sums have 0.49 states per eV and atom at the Fermi level.", "The resistivity times λ is 19.1 × 10⁻¹⁶ Ω m² along c, 21.5 along a and 31.9 along b, with a harmonic mean of 23.0.", "The remaining notes are on the crystal's structure and ground state.", "The crystal lies 35 meV per atom above another structure of this formula, one from OQMD in space group Pm-3m."]}, "run_times": {"this_property": ["r²SCAN single point with band energies, 5 runs (10 atoms, 280 k-points): from 8 s (bands at 198 k-points) to 29 s (bands at 83 k-points) on 16 vCPUs, summing to 92 s.", "BoltzTraP2, band interpolation and Boltzmann transport, 3 runs (10 atoms, 5 bands): from 2 s (83 irreducible k-points) to 3 s (464 irreducible k-points) on 4 vCPUs (AMD EPYC), summing to 8 s.", "Together these used 25 vCPU-minutes."]}}